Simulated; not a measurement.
{"formula": "Ag2In2Se3S", "space_group": "C2", "property": "relaxed structure and formation energy", "method": {"name": "r²SCAN+rVV10", "program": "dft", "known_error": "On compounds with a large volume per atom in our tests, it missed measured formation enthalpies by 0.06 eV per atom and volumes by 1.7% on average. Its competing phases and elements may have used one too. Put on one zero, their energies agreed within 0.13 meV per atom in nine of ten, but about one magnetic run in fifty ended in another state."}, "notes": ["The hull is built from a list of measured and predicted phases of these elements, in the same method. Most of those were relaxed by a learned potential and then loosely by DFT, which in a few left the potential's cell as it was.", "In our tests the cohesive energies of 22 transition metals missed by 0.4 eV per atom on average, and a compound carries its elements' errors in proportion.", "A label such as Se1 counts that element's sites, in the structure's order.", "The formation energy is relative to fcc Ag, fcc In, trigonal Se and orthorhombic S₈.", "Our list of phases has no other structure of this formula, so none was compared.", "r²SCAN+rVV10 puts Cu's and Ag's filled d levels too high, so such a compound's gap is typically 0.6 to 1.1 eV too narrow, and can close."], "caution": "Some of these results are doubtful; see the notes after them.", "values": {"formation_energy_eV_per_atom": -0.512, "energy_above_hull_meV_per_atom": 2, "cohesive_energy_eV_per_atom": 3.36, "band_gap_eV": 0.6, "gap_is_direct": true, "least_direct_gap_eV": 0.6, "density_g_per_cm3": 5.61, "volume_Å3_per_atom": 26.44, "magnetic_order": "none", "dimensions_of_bonding": 3, "is_polar": true, "nearest_neighbours_Å": {"Ag–S": 2.49, "In–S": 2.5, "In–Se": 2.59}, "neighbours": {"Ag": "1 S at 2.49 Å and 3 Se (1 at 2.61, 1 at 2.67 and 1 at 2.75 Å) [AgSSe₃, with angles of 96 to 125°]", "In": "1 S at 2.50 Å and 3 Se at 2.59 Å [InSSe₃ tetrahedron, angles 106 to 113°]", "Se1": "2 In at 2.59 Å and 2 Ag at 2.67 Å", "Se2": "2 In at 2.59 Å and 2 Ag at 2.61 and 2.75 Å", "S": "2 Ag at 2.49 Å and 2 In at 2.50 Å"}, "shortest_distances_of_other_pairs_Å": {"Ag–Ag": 3.47}, "lowest_mixture_of_other_formulas": [{"formula": "AgInSe2", "space_group": "I-42d", "share_of_atoms": 0.688, "formation_energy_eV_per_atom": -0.499, "structure_is_from": "the Materials Project"}, {"formula": "AgIn5S8", "space_group": "F-43m", "share_of_atoms": 0.219, "formation_energy_eV_per_atom": -0.731, "structure_is_from": "the Materials Project"}, {"formula": "Ag2Se", "space_group": "P2_12_12_1", "share_of_atoms": 0.094, "formation_energy_eV_per_atom": -0.125, "structure_is_from": "the Materials Project"}], "energy_above_that_mixture_meV_per_atom": 2}, "structure": {"cell": {"a": 13.032, "b": 6.131, "c": 5.966, "beta": 117.44}, "sites": [["Ag", "4c", 0.1118, 0, 0.8065], ["In", "4c", 0.1266, 0.5084, 0.3721], ["Se", "2a", 0, 0.7637, 0], ["Se", "4c", 0.2403, 0.2386, 0.2365], ["S", "2b", 0, 0.292, 0.5]], "relaxed_in": "r²SCAN+rVV10", "before_relaxation": {"source": "a calculated one, made by putting other elements into a structure from the Materials Project or the Crystallography Open Database and relaxing it with the learned potential PET-OMat", "space_group": "C2", "cell": {"a": 13.304, "b": 6.159, "c": 6.114, "beta": 116.8}, "sites": [["Ag", "4c", 0.1175, 0, 0.8471], ["In", "4c", 0.1241, 0.4882, 0.3767], ["Se", "2a", 0, 0.7382, 0], ["Se", "4c", 0.2483, 0.2358, 0.2481], ["S", "2b", 0, 0.2588, 0.5]]}}, "notes_on_the_results": {"notes": ["DFT reaches this structure both by itself and after a learned potential has taken the relaxation's first steps. No distortion of lower symmetry was looked for, except any that an order of spins or orbitals brings, so the crystal may be unstable against one.", "With a gap as narrow as this crystal's, r²SCAN+rVV10 can put the wrong valley lowest, as it does in Ge.", "Through its 3 Se and 1 S, Ag shares corners with 4 Ag (Ag–S/Se–Ag 88 to 114°) and 8 In. Through its 3 Se and 1 S, In shares corners with 8 Ag and 4 In (In–Se/S–In 106 to 116°).", "No moments survive from a start with parallel spins.", "The band gap is direct, at Γ."]}, "run_times": {"relaxation_and_ground_state": ["The learned potential PET-MAD, first guess at the structure, which DFT may not use (8 atoms): 13 s on 4 vCPUs (Intel Xeon).", "r²SCAN+rVV10 single point, 3 runs (8 atoms): from 14 s (48 k-points, spin-polarised) to 19 s (200 k-points) on 4 vCPUs (AMD EPYC), summing to 49 s.", "r²SCAN+rVV10 single point, 2 runs (8 atoms, 240 k-points): 10 s each on 16 vCPUs (AMD EPYC).", "r²SCAN+rVV10 relaxation (8 atoms, 96 k-points, 5 steps): 8 s on 16 vCPUs (AMD EPYC).", "r²SCAN+rVV10 relaxation (8 atoms, 48 k-points, 7 steps): 21 s on 4 vCPUs (AMD EPYC).", "r²SCAN+rVV10 single point with band energies (8 atoms, 135 k-points, bands at 179 k-points): 18 s on 16 vCPUs (AMD EPYC).", "r²SCAN+rVV10 single point with band energies (8 atoms, 135 k-points, bands at 5 k-points): 17 s on 4 vCPUs (AMD EPYC).", "Together these used 19 vCPU-minutes."]}}